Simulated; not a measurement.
{"formula": "CsNdTe2", "space_group": "R-3m", "property": "Seebeck coefficient against doping and temperature", "of": {"carriers": "holes"}, "method": {"name": "Boltzmann equation at a constant relaxation time, on r²SCAN's bands with spin–orbit coupling and without rVV10", "program": "VASP 6.6.1 and BoltzTraP2 26.3.1", "known_error": "In our only tests with gaps over 1 eV in r²SCAN, on three oxides and TiCoSb, whose gaps reach 2.2 eV, it fell short of all 14 measured coefficients, typically by a third. Our checks add no k-points between the lines that a note describes, so a value can occasionally be off by several times what they show, above all where many bands cross near an edge, as in a supercell."}, "notes": ["The bands are VASP's, with its own PAW files, since our DFT code can't give spin–orbit coupling with the PAW files that we made to hold 4f in the core. So their gap without the coupling can differ from the ground state's.", "Each mass is that of one parabolic band with as many holes and the same conductivity or Seebeck coefficient.", "The values without an axis are for grains of all orientations side by side.", "While one sign of carrier conducts, the coefficient depends on how the relaxation time changes with energy, and not on its length. The second set of values has scattering in proportion to the density of states, which in doped crystals missed measurements by more, nearly always falling short, and sometimes had the wrong sign.", "The highest power factor is sought among the dopings of 10¹⁷ to 10²¹ per cm³ that give the coefficient the carriers' own sign, and leave the Fermi level within 0.5 eV of the gap.", "Doping only moves the Fermi level in the static crystal's bands, which is crude at 10²¹ per cm³. Phonon drag and polarons are left out, and whether the crystal can be so doped or so heated isn't calculated.", "The remaining notes are on the crystal's structure and ground state.", "Nd is calculated as trivalent, with its 4f electrons held in the core, so their moment and levels are left out. Its PAW file is pslibrary's, regenerated with an added f projector that was set by agreement with VASP.", "The gap in r²SCAN+rVV10 is typically 20 to 30% too narrow, by our tests.", "With spin–orbit coupling a gap in r²SCAN+rVV10 is usually too narrow, so it needn't be nearer the real one than the gap without.", "The ground state's values with spin–orbit coupling are our DFT code's without it, plus the changes that VASP finds in r²SCAN, since our DFT code can't add it with our PAW files that hold 4f electrons in the core."], "caution": "The crystal's structure or ground state is in some doubt; see the notes after the results.", "structure": {"cell": {"a": 4.624, "c": 26.644}, "sites": [["Cs", "3a", 0, 0, 0], ["Nd", "3b", 0, 0, 0.5], ["Te", "6c", 0, 0, 0.2324]], "relaxed_in": "r²SCAN+rVV10", "starting_structure": "a measured one from the Crystallography Open Database"}, "values": {"net_doping_per_cm3": [1e+18, 1e+19, 1e+20, 1e+21], "seebeck_coefficient_microvolt_per_K": {"300 K": [405, 217, 82, 27], "600 K": [514, 320, 150, 56], "900 K": [581, 388, 206, 86]}, "seebeck_coefficient_with_scattering_by_density_of_states_microvolt_per_K": {"300 K": [341, 153, 29, -9], "600 K": [436, 242, 76, -7], "900 K": [498, 302, 121, 4]}, "seebeck_coefficient_by_axis_microvolt_per_K": {"a": {"300 K": [406, 218, 83, 25], "600 K": [515, 320, 149, 53], "900 K": [580, 386, 203, 83]}, "c": {"300 K": [389, 199, 62, 43], "600 K": [511, 318, 173, 79], "900 K": [603, 419, 249, 108]}}, "conductivity_over_relaxation_time_1e18_per_ohm_m_s": {"300 K": [0.066, 0.64, 4.9, 24], "600 K": [0.051, 0.5, 4.3, 23], "900 K": [0.041, 0.4, 3.6, 22]}, "conductivity_over_relaxation_time_by_axis_1e18_per_ohm_m_s": {"a": {"300 K": [0.093, 0.89, 7.0, 32], "600 K": [0.072, 0.71, 6.0, 31], "900 K": [0.058, 0.57, 5.1, 30]}, "c": {"300 K": [0.013, 0.12, 0.71, 8.2], "600 K": [0.0091, 0.088, 0.7, 7.6], "900 K": [0.0078, 0.076, 0.71, 6.9]}}, "undoped_seebeck_coefficient_microvolt_per_K": {"600 K": -95, "900 K": -148}, "undoped_seebeck_coefficient_with_scattering_by_density_of_states_microvolt_per_K": {"600 K": 528, "900 K": 261}, "undoped_seebeck_coefficient_by_axis_microvolt_per_K": {"a": {"600 K": 29, "900 K": -74}, "c": {"600 K": -811, "900 K": -582}}, "undoped_conductivity_over_relaxation_time_1e18_per_ohm_m_s": {"600 K": 3.4e-05, "900 K": 0.0035}, "undoped_conductivity_over_relaxation_time_by_axis_1e18_per_ohm_m_s": {"a": {"600 K": 4.4e-05, "900 K": 0.0045}, "c": {"600 K": 1.5e-05, "900 K": 0.0015}}, "undoped_carriers_of_each_sign_per_cm3": {"600 K": 320000000000000.0, "900 K": 3.8e+16}, "fermi_level_below_the_valence_band_top_eV": {"300 K": [-0.06, 0.01, 0.12, 0.38], "600 K": [-0.18, -0.06, 0.09, 0.37], "900 K": [-0.33, -0.15, 0.05, 0.34]}, "conductivity_mass_in_electron_masses": {"300 K": [0.43, 0.44, 0.58, 1.2], "600 K": [0.55, 0.56, 0.66, 1.2], "900 K": [0.69, 0.7, 0.78, 1.3]}, "seebeck_mass_in_electron_masses": {"300 K": [0.5, 0.52, 0.62, 0.89], "600 K": [0.59, 0.6, 0.66, 0.95], "900 K": [0.68, 0.68, 0.73, 1.0]}, "highest_power_factor_over_relaxation_time_1e10_W_per_m_K2_s": {"300 K": 3.6, "600 K": 9.6, "900 K": 17}, "doping_at_that_power_factor_per_cm3": {"300 K": 4e+19, "600 K": 1e+20, "900 K": 3e+20}, "seebeck_coefficient_at_that_power_factor_microvolt_per_K": {"300 K": 128, "600 K": 137, "900 K": 134}, "gap_of_these_bands_eV": 1.25}, "ground_state": {"method": "r²SCAN+rVV10", "program": "our DFT code", "energy_above_hull_meV_per_atom": 0, "magnetic_order_without_4f_moments": "none"}, "notes_on_the_results": {"notes": ["The bands have a gap of 1.25 eV, against a gap of 1.54 eV without spin–orbit coupling. The 4f electrons of Nd are held in the core. That leaves out their moments, which would scatter the carriers, and their levels, which may lie in the gap and trap them.", "Within 0.3 eV of their top, the valence bands have maxima at Γ (one valley) and at Γ (one valley, 0.20 eV lower).", "The sums count the calculated bands' states within 1.2 eV of the band edges, with BoltzTraP2's limit on the Fermi function's argument (fd._FD_XMAX) set to 60. For the second set, our script finds the mean squared velocity at each energy in bins of 0.005 meV, on up to eight randomly shifted k-meshes.", "BoltzTraP2 interpolated the bands from 401 k-points that symmetry leaves distinct, and misses further points near the edges by about 1 meV. The crystal's lattice planes lie up to 8.9 Å apart, so each k-point near a band edge was put on a line of 16 across the zone, at right angles to those planes. As a check, the sums were repeated with lines of half as many, and with a Fourier series that is smoother from one line to the next, each time with other random shifts. That changes the given tables of Seebeck coefficients and conductivities by 1% or less, with a coefficient's size taken as at least 86 μV/K and at most 500.", "The undoped values hang on the gap, and the coefficient above all on the assumption that electrons and holes have the same relaxation time. At 600 and 900 K the two sets disagree even in its sign, so the bands alone don't settle it. At 600 and 900 K they hold only for a perfect crystal, since a real one's defects can outnumber so few carriers. At 300 K so few carriers cross the gap that they aren't given.", "The remaining notes are on the crystal's structure and ground state.", "The ground state's band edges weren't searched for again with spin–orbit coupling, so its gap with that may be too wide."]}, "run_times": {"this_property": ["VASP, r²SCAN single point, 2 runs (4 atoms): 37 s (32 k-points, light settings) and 94 s (196 k-points) on 4 vCPUs (AMD EPYC).", "VASP, r²SCAN single point with band energies (4 atoms, 50 k-points, bands at 63 k-points): 2.9 min on 4 vCPUs (AMD EPYC).", "VASP, r²SCAN+SOC single point with band energies, 4 runs (4 atoms, 50 k-points): from 2.8 min (bands at 35 k-points) to 12 min (bands at 243 k-points) on 16 vCPUs (AMD EPYC), summing to 23 min.", "BoltzTraP2, band interpolation and Boltzmann transport, 3 runs (4 atoms, 6 bands): from 10 s (301 irreducible k-points) to 13 s (401 irreducible k-points) on 4 vCPUs (AMD EPYC), summing to 34 s.", "BoltzTraP2, band interpolation and search for valleys (4 atoms, 6 bands, 164 irreducible k-points): 3 s on 4 vCPUs (Intel Xeon).", "Together these used 6.4 vCPU-hours."]}}